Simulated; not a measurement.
{"formula": "Ba5Ti2N6", "space_group": "P-1", "property": "surface energy and band edges", "of": {"face": "(1 -4 1)", "termination": "N, with Ba4Ti2N2 at 0.23 Å beneath it as cut"}, "method": {"name": "r²SCAN on a slab", "program": "dft"}, "notes": ["The slab is bare and stoichiometric. A learned potential (PET-OMat) chose its cut and starting positions, from which r²SCAN relaxed it.", "The remaining notes are on the crystal's structure and ground state.", "The gap in r²SCAN is typically 20 to 30% too narrow, by our tests."], "caution": "Some of these results are doubtful; see the notes after them.", "structure": {"cell": {"a": 6.546, "b": 9.455, "c": 9.835, "alpha": 106.36, "beta": 101.71, "gamma": 108.93}, "sites": [["Ba", "2i", 0.0369, 0.224, 0.047], ["Ba", "2i", 0.1588, 0.3626, 0.446], ["Ba", "2i", 0.1934, 0.4834, 0.8593], ["Ba", "2i", 0.2071, 0.9464, 0.3973], ["Ba", "2i", 0.4248, 0.0906, 0.8753], ["Ti", "2i", 0.4452, 0.6529, 0.3081], ["Ti", "2i", 0.469, 0.7426, 0.7081], ["N", "2i", 0.2331, 0.7453, 0.795], ["N", "2i", 0.2432, 0.6623, 0.1491], ["N", "2i", 0.2548, 0.1986, 0.6659], ["N", "2i", 0.2632, 0.0665, 0.1767], ["N", "2i", 0.3746, 0.7175, 0.4964], ["N", "2i", 0.4557, 0.4369, 0.2734]], "relaxed_in": "r²SCAN", "starting_structure": "a calculated one from the Materials Project", "slab": {"atoms": 130, "thickness_A": 11.8, "surface_cell": {"a": 12.87, "b": 17.9, "gamma": 73.9}}}, "values": {"surface_energy_J_per_m2": null, "ionisation_energy_eV": null, "electron_affinity_eV": null}, "ground_state": {"method": "r²SCAN", "program": "dft", "energy_above_hull_meV_per_atom": 0, "magnetic_order": "none"}, "notes_on_the_results": {"notes": ["More than 3.5 Å below the face, neighbouring atoms move 0.7 Å against each other as the slab relaxes, so it may no longer be a piece of this crystal. So its figures are unreliable, and none is given as a value.", "The cut breaks 14.5 Ba–N (2.67 to 3.19 Å) and 1.8 Ti–N (1.96 to 2.00 Å) bonds per nm², besides 1.8 Ba–N (3.36 to 3.62 Å) contacts, for the two new faces together."], "on_the_method": {"known_error": "None applies, since it gives no value."}}, "run_times": {"this_property": ["The learned potential PET-OMat, first guess at the structure, which DFT may not use (26 atoms): 9 s on 4 vCPUs (AMD EPYC).", "The learned potential PET-OMat, screening and relaxations of candidate slabs, 5 runs: from 10 s (at most 128 atoms) to 7.9 min (at most 128 atoms, 15 faces) on 16 vCPUs, summing to 19 min.", "r²SCAN relaxation in a fixed cell, 5 runs (cell with vacuum): from 30 s (52 atoms, 6 k-points, 7 steps) to 3.3 min (130 atoms, 2 k-points, 12 steps) on 16 vCPUs (AMD EPYC), summing to 7.3 min.", "r²SCAN single point, 10 runs: from 16 s (26 atoms, 60 k-points) to 90 s (130 atoms, 6 k-points, cell with vacuum) on 16 vCPUs (AMD EPYC), summing to 6.2 min.", "r²SCAN single point with band energies, 3 runs: from 9 s (26 atoms, 24 k-points, bands at 1 k-point) to 2.2 min (78 atoms, 15 k-points, bands at 17 k-points, cell with vacuum) on 16 vCPUs (AMD EPYC), summing to 3.5 min.", "r²SCAN single point with band energies (26 atoms, 18 k-points, bands at 1 k-point): 19 s on 4 vCPUs (AMD EPYC).", "HSE06 single point with band energies (26 atoms, 24 k-points, bands at 2 k-points): 29 s on 32 vCPUs (AMD EPYC).", "HSE06 single point, 2 runs (52 atoms, cell with vacuum): 96 min (6 k-points) and 2.1 h (4 k-points) on 16 vCPUs (AMD EPYC).", "Together these used 68 vCPU-hours.", "These runs were for 3 cuts of its faces together."]}}